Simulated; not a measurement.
{"formula": "Sr3Ta4O12", "space_group": "Im-3", "property": "band gap", "method": {"name": "HSE06, without phonons or spin–orbit coupling, but for the values that name the coupling", "program": "dft", "known_error": "In our tests HSE06 closed several narrow gaps, of up to 0.3 eV, and an optical one of 0.75 eV. A zero can also be false where the real crystal has a lower symmetry."}, "notes": ["The calculation keeps the crystal's symmetry, so it could miss a gap that needs orbitals or charges to order, or atoms to pair."], "values": {"band_gap_eV": 0.0, "band_gap_with_spin_orbit_eV": 0.0}, "structure": {"cell": {"a": 7.988}, "sites": [["Sr", "6b", 0, 0.5, 0.5], ["Ta", "8c", 0.25, 0.25, 0.25], ["O", "24g", 0, 0.2496, 0.2619]], "relaxed_in": "r²SCAN", "starting_structure": "a calculated one from the Alexandria database"}, "ground_state": {"method": "r²SCAN", "program": "dft", "energy_above_hull_meV_per_atom": 26, "band_gap_eV": 0.0, "band_gap_with_spin_orbit_eV": 0.0, "magnetic_order": "none"}, "notes_on_the_results": {"notes": ["When HSE06 is made self-consistent with spin–orbit coupling, there is still no gap."]}, "run_times": {"this_property": ["HSE06 single point with band energies (19 atoms, 4×4×4 k-mesh, bands at 2 k-points): 27 s on 16 vCPUs (AMD EPYC).", "HSE06 single point (19 atoms, 4×4×4 k-mesh): 18 s on 16 vCPUs (AMD EPYC).", "r²SCAN+SOC single point with band energies (19 atoms, 5×5×5 k-mesh, with a search for the band edges over many further k-points): 14 s on 16 vCPUs (AMD EPYC).", "HSE06+SOC single point (19 atoms, 4×4×4 k-mesh): 3.8 min on 16 vCPUs (AMD EPYC).", "Together these used 77 vCPU-minutes."]}}